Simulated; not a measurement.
{"formula": "SrCa3Zn", "space_group": "Cm", "property": "relaxed structure and formation energy", "method": {"name": "r²SCAN", "program": "dft", "known_error": "On alloys and other crystals with few anions or none in our tests, it missed measured formation enthalpies by 0.05 eV per atom and volumes by 1.5% on average. Its competing phases and elements may have used any of our builds. Put on one zero, their energies agreed within 0.13 meV per atom in nine of ten, but about one magnetic run in fifty ended in another state."}, "notes": ["A learned potential took the relaxation's first steps, and DFT finished it. No distortion of lower symmetry was looked for, except any that an order of spins or orbitals brings, so the crystal may be unstable against one.", "The hull is built from a list of measured and predicted phases of these elements, in the same method. Most of those were relaxed by a learned potential and then loosely by DFT, which in a few left the potential's cell as it was.", "The states at the Fermi level are averaged over about 0.1 eV.", "A label such as Sr1 counts that element's sites, in the structure's order.", "The formation energy is relative to fcc Sr (ferromagnetic in r²SCAN, unlike the real metal; the moments lower that metal by about 8 meV per Sr atom), fcc Ca and hcp Zn.", "Our list of phases has no other structure of this formula, so none was compared.", "r²SCAN can give a metal moments that are too large, or that the real one lacks, and can choose the wrong order."], "caution": "Some of these results are doubtful; see the notes after them.", "structure": {"cell": {"a": 13.712, "b": 4.17, "c": 14.511, "beta": 112.32}, "sites": [["Sr", "2a", 0, 0, 0], ["Sr", "2a", 0.1235, 0, 0.2915], ["Ca", "2a", 0.1271, 0, 0.6213], ["Ca", "2a", 0.2412, 0, 0.8996], ["Ca", "2a", 0.4395, 0, 0.3843], ["Ca", "2a", 0.4689, 0, 0.758], ["Ca", "2a", 0.7786, 0, 0.1423], ["Ca", "2a", 0.8074, 0, 0.5341], ["Zn", "2a", 0.4434, 0, 0.149], ["Zn", "2a", 0.7961, 0, 0.7573]], "relaxed_in": "r²SCAN", "before_relaxation": {"source": "a calculated one from the Alexandria database", "space_group": "Cm", "cell": {"a": 13.681, "b": 4.194, "c": 14.376, "beta": 112.73}, "sites": [["Sr", "2a", 0, 0, 0], ["Sr", "2a", 0.1245, 0, 0.2948], ["Ca", "2a", 0.1265, 0, 0.6215], ["Ca", "2a", 0.2423, 0, 0.9029], ["Ca", "2a", 0.4407, 0, 0.3872], ["Ca", "2a", 0.4726, 0, 0.7573], ["Ca", "2a", 0.7769, 0, 0.1469], ["Ca", "2a", 0.8071, 0, 0.5354], ["Zn", "2a", 0.4428, 0, 0.1502], ["Zn", "2a", 0.798, 0, 0.7599]]}}, "values": {"formation_energy_eV_per_atom": -0.086, "energy_above_hull_meV_per_atom": 19, "cohesive_energy_eV_per_atom": 1.99, "band_gap_eV": 0.0, "states_at_fermi_level_per_eV_per_atom": 0.71, "unenhanced_sommerfeld_coefficient_mJ_per_K2_per_mol_of_atoms": 1.67, "density_g_per_cm3": 2.36, "volume_Å3_per_atom": 38.38, "magnetic_order": "ferromagnetic", "kind_of_order_is_decided_in_this_method": false, "net_moment_μB_per_formula_unit": 0.12, "dimensions_of_bonding": 3, "is_polar": true, "nearest_neighbours_Å": {"Ca–Zn": 3.05, "Sr–Zn": 3.29}, "neighbours": {"Sr1": "3 Zn (2 at 3.30 and 1 at 3.57 Å), 8 Ca at 3.89 to 4.27 Å and 3 Sr (1 at 3.91 and 2 at 4.17 Å)", "Sr2": "2 Zn at 3.29 Å (79° apart), 7 Ca at 3.89 to 4.13 Å and 3 Sr (1 at 3.91 and 2 at 4.17 Å)", "Ca1": "2 Zn at 3.18 Å (82° apart) and 10 Ca at 3.74 to 4.17 Å", "Ca2": "3 Zn (2 at 3.22 and 1 at 3.63 Å, the nearest two 81° apart), 7 Ca at 3.74 to 4.17 Å and 3 Sr (2 at 3.89 and 1 at 4.09 Å)", "Ca3": "1 Zn at 3.44 Å, 3 Sr (2 at 3.89 and 1 at 4.02 Å) and 8 Ca at 3.92 to 4.17 Å", "Ca4": "2 Zn at 3.15 Å (83° apart), 8 Ca at 3.79 to 4.17 Å and 2 Sr at 3.97 Å", "Ca5": "2 Zn at 3.05 Å (86° apart), 4 Ca at 3.96 Å and 6 Sr at 4.13 to 4.39 Å [2 more Ca at 4.17 Å]", "Ca6": "1 Zn at 3.30 Å, 9 Ca at 3.79 to 4.17 Å and 2 Sr at 4.04 Å", "Zn1": "4 Ca (2 at 3.05, 1 at 3.44 and 1 at 3.63 Å) and 4 Sr (2 at 3.29 and 2 at 3.30 Å)", "Zn2": "7 Ca at 3.15 to 3.30 Å and 1 Sr at 3.57 Å"}, "lowest_mixture_of_other_formulas": [{"formula": "Ca2Zn", "space_group": "I4/mmm", "share_of_atoms": 0.6, "formation_energy_eV_per_atom": -0.171, "structure_is_by_analogy": true}, {"formula": "Sr2Ca", "space_group": "P-3m1", "share_of_atoms": 0.3, "formation_energy_eV_per_atom": -0.01, "structure_is_from": "our own calculations"}, {"formula": "Ca", "share_of_atoms": 0.1}], "energy_above_that_mixture_meV_per_atom": 19}, "notes_on_the_results": {"notes": ["A rougher run with slight opposed spins ended close enough in energy to parallel spins that those may not be the lowest, so the kind of order isn't decided.", "The relaxed crystal is itself among the listed phases, one from Alexandria."]}, "run_times": {"relaxation_and_ground_state": ["The learned potential PET-MAD, first guess at the structure, which DFT may not use (10 atoms): 21 s on 4 vCPUs (Intel Xeon).", "r²SCAN single point, 2 runs (10 atoms): 21 s (108 k-points, light settings) and 95 s (36 k-points, spin-polarised) on 4 vCPUs (AMD EPYC).", "r²SCAN single point, 10 runs (spin-polarised, light settings): from 50 s to 1.9 min (both of those: 20 atoms, 60 k-points) on 16 vCPUs (AMD EPYC), summing to 10 min.", "r²SCAN relaxation, 4 runs (10 atoms): from 33 s (135 k-points, 6 steps) to 3.3 min (135 k-points, spin-polarised, 6 steps) on 16 vCPUs, summing to 7.2 min.", "r²SCAN single point with band energies (10 atoms, 240 k-points, bands at 177 k-points, spin-polarised): 2.5 min on 16 vCPUs (AMD EPYC).", "Together these used 5.5 vCPU-hours."]}}